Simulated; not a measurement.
{"formula": "HfZr2Ni4As4", "space_group": "Pm", "property": "electric field gradients and quadrupole couplings", "method": {"name": "r²SCAN", "program": "our DFT code", "known_error": "In our tests on 74 crystals, 83 quadrupole couplings of various elements lay typically 10% from the measured ones, and within 25% four times in five, though small ones can be far off."}, "notes": ["The gradients are for atoms at rest. Vzz is the tensor's principal value of largest size. A coupling is the size of eQVzz/h, for the isotope's tabulated quadrupole moment Q (Stone, IAEA, INDC(NDS)-0833, 2021). A site's number counts its element's sites in the structure's order.", "Spin–orbit coupling is left out, which can move the gradients at and beside Hf. In our tests it moved some heavy elements' by next to nothing, and Bi's in Bi₂Se₃ by over half.", "The gradient at Ni1, Ni2, Ni3 and Ni4 is less sure than the known error says. In our repeats of gradients over 0.3 × 10²¹ V/m² that passed our other checks, our DFT code's and VASP's sizes differed by over a quarter at 17 of 48 sites of Ni and 12 of 44 of Ir, against 4% of all others."], "caution": "Some of these results are doubtful; see the notes after them.", "values": {"sites": {"Hf": {"Vzz_1e21_V_per_m2": -15.1, "asymmetry": 0.97, "isotope": "177Hf", "quadrupole_coupling_size_MHz": 1234, "highest_NQR_line_MHz": 238}, "Zr1": {"Vzz_1e21_V_per_m2": -3.44, "asymmetry": 0.13, "isotope": "91Zr", "quadrupole_coupling_size_MHz": 14.6, "highest_NQR_line_MHz": 4.37}, "Zr2": {"Vzz_1e21_V_per_m2": -2.51, "asymmetry": 0.82, "isotope": "91Zr", "quadrupole_coupling_size_MHz": 10.7, "highest_NQR_line_MHz": 2.92}, "Ni1": {"Vzz_1e21_V_per_m2": 2.1, "asymmetry": 0.23, "isotope": "61Ni", "quadrupole_coupling_size_MHz": 8.25, "highest_NQR_line_MHz": 4.16}, "Ni2": {"Vzz_1e21_V_per_m2": 4.21, "asymmetry": 0.27, "isotope": "61Ni", "quadrupole_coupling_size_MHz": 16.5, "highest_NQR_line_MHz": 8.33}, "Ni3": {"Vzz_1e21_V_per_m2": -1.84, "asymmetry": 0.13, "isotope": "61Ni", "quadrupole_coupling_size_MHz": 7.19, "highest_NQR_line_MHz": 3.61}, "Ni4": {"Vzz_1e21_V_per_m2": -1.46, "asymmetry": 0.47, "isotope": "61Ni", "quadrupole_coupling_size_MHz": 5.73, "highest_NQR_line_MHz": 2.96}, "As1": {"Vzz_1e21_V_per_m2": 12.3, "asymmetry": 0.06, "Vzz_axis": "towards a neighbouring Ni", "isotope": "75As", "quadrupole_coupling_size_MHz": 92.5, "highest_NQR_line_MHz": 46.3}, "As2": {"Vzz_1e21_V_per_m2": 5.83, "asymmetry": 0.06, "Vzz_axis": "towards a neighbouring Ni", "isotope": "75As", "quadrupole_coupling_size_MHz": 43.8, "highest_NQR_line_MHz": 21.9}, "As3": {"Vzz_1e21_V_per_m2": 2.06, "asymmetry": 0.89, "Vzz_axis": "towards a neighbouring Ni", "isotope": "75As", "quadrupole_coupling_size_MHz": 15.5, "highest_NQR_line_MHz": 8.7}, "As4": {"Vzz_1e21_V_per_m2": -13.7, "asymmetry": 0.72, "Vzz_axis": "towards a neighbouring Zr", "isotope": "75As", "quadrupole_coupling_size_MHz": 103, "highest_NQR_line_MHz": 55.9}}}, "structure": {"cell": {"a": 6.433, "b": 3.808, "c": 7.194, "beta": 90.11}, "sites": [["Hf", "1a", 0, 0, 0], ["Zr", "1b", 0.0476, 0.5, 0.6223], ["Zr", "1b", 0.5397, 0.5, 0.4856], ["Ni", "1a", 0.3704, 0, 0.7516], ["Ni", "1a", 0.8843, 0, 0.3668], ["Ni", "1b", 0.1393, 0.5, 0.246], ["Ni", "1b", 0.6655, 0.5, 0.8675], ["As", "1a", 0.2591, 0, 0.4105], ["As", "1a", 0.75, 0, 0.6883], ["As", "1b", 0.2966, 0.5, 0.9399], ["As", "1b", 0.7613, 0.5, 0.1826]], "relaxed_in": "r²SCAN", "starting_structure": "a calculated one from the Open Quantum Materials Database"}, "ground_state": {"method": "r²SCAN", "program": "our DFT code", "energy_above_hull_meV_per_atom": 32, "magnetic_order": "none"}, "notes_on_the_results": {"notes": ["By Löwdin's projections, As1's p orbital along the axis of Vzz holds 1.23 electrons, and the two across it 1.33 each on average; As2's p orbital along the axis of Vzz holds 1.31 electrons, and the two across it 1.32 each on average; As4's p orbital along the axis of Vzz holds 1.36 electrons, and the two across it 1.25 each on average. These counts move charge from anions to cations, so they compare only between sites with like neighbours, and to about 0.03 electron. In our tests an imbalance of under 0.2 electron followed the gradient poorly.", "At Hf, Zr1, Zr2, Ni1, Ni2, Ni3 and Ni4, a coarser mesh of k-points may change the gradient by up to a quarter, or by 0.04 × 10²¹ V/m² where it is small.", "Where the asymmetry is near 1, Vzz's sign and axis say little."]}, "run_times": {"this_property": ["Our DFT code, r²SCAN single point with electric field gradients, 2 runs (11 atoms): 29 s (500 k-points) and 63 s (1,008 k-points) on 16 vCPUs (AMD EPYC).", "Our DFT code, r²SCAN single point (11 atoms, 500 k-points): 36 s on 16 vCPUs (AMD EPYC).", "Together these used 34 vCPU-minutes."]}}